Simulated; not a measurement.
{"formula": "CaFeO2", "space_group": "P-42_1m", "property": "thermal expansion", "method": {"name": "the quasi-harmonic approximation to first order (Grüneisen's relation), by finite displacements in r²SCAN+U", "program": "The DFT code for the forces and stresses, with our own scripts for the phonons and their sums", "known_error": "In our test of r²SCAN on 31 insulators without moments, mostly simple and all bonded in three dimensions, the mean coefficient near 300 K was typically 9% from the measured one, and nine in ten were within 20%, while the seven whose axes were compared, all uniaxial, were typically 1 × 10⁻⁶/K off along an axis and 4 at worst, which a crystal that expands more may exceed."}, "notes": ["The phonons are frozen waves at 2 special wavevectors, in supercells of up to 64 atoms, with the crystal pulled and pushed by up to 0.8%.", "The modes and the stiffness are kept as at 0 K, so above 300 K a real crystal's coefficient usually rises further than these do.", "The full quasi-harmonic approximation, which lets the crystal soften as it swells and here, as a simplification, takes each frequency as a straight line in the strain, tends to overshoot in insulators.", "The listed modes are at the volume of 0 K, and their Grüneisen parameters are for pressure from all sides. A single mode's is less sure than a group's, above all at a low frequency.", "Left out are defects, melting and other changes of phase, and any anharmonicity beyond the modes' shift with strain.", "The spins are held in their order of 0 K at every temperature, so the change of volume as that order is lost, as in Invar, is left out too, as is their heat capacity.", "Heat's excitation of an ion's low-lying d or f levels isn't calculated, so where such levels are unequally filled the axes can be far off.", "A mean coefficient is over the directions, and at one temperature unless a range is named. The bulk moduli are Reuss's bound. Those at 0 and 300 K are the static lattice's at those temperatures' volumes, so they have only the softening that comes from swelling. The modes are grouped by frequency, and their Grüneisen parameters are weighted by heat capacity. Those, the thermal pressures and any compliances are at the volume of 0 K with zero-point motion, and the mean coefficient is the thermal pressure over three times the modulus there.", "Wavevectors q are in the reciprocal axes of the conventional cell.", "The remaining notes are on the crystal's structure and ground state.", "In our tests on oxides, the gap in r²SCAN with a U missed measured ones by 0.5 eV on average, and was about as often too wide as too narrow.", "r²SCAN+U can choose the wrong magnetic order, or give one to a crystal that really has none."], "caution": "The crystal's structure or ground state is in some doubt; see the notes after the results.", "structure": {"cell": {"a": 5.507, "c": 3.379}, "sites": [["Ca", "2c", 0, 0.5, 0.4164], ["Fe", "2a", 0, 0, 0], ["O", "4e", 0.222, 0.722, 0.8883]], "relaxed_in": "r²SCAN+U (U = 2.5 eV on Fe)", "starting_structure": "a calculated one from the Materials Project"}, "values": {"mean_linear_expansion_at_300_K_1e-6_per_K": 8.4, "expansion_by_axis_at_300_K_1e-6_per_K": {"a": 8.9, "b": 8.9, "c": 7.5}, "thermal_pressure_by_axis_at_300_K_MPa_per_K": {"a": 3.8, "b": 3.8, "c": 2.0}, "compliances_at_0_K_per_TPa": {"S11 + S12": 3.59, "S13": -2.36, "S33": 12.6}, "mean_linear_expansion_by_temperature_1e-6_per_K": {"100 K": 2.9, "200 K": 6.7, "300 K": 8.4, "400 K": 9.2, "500 K": 9.6, "700 K": 10.1, "1000 K": 10.3, "1300 K": 10.4}, "mean_linear_expansion_from_300_to_1000_K_1e-6_per_K": 9.8, "fully_quasi_harmonic_expansion_at_300_K_1e-6_per_K": 8.7, "mean_gruneisen_parameter_at_300_K": 0.91, "mean_frequency_by_third_of_the_modes_cm-1": {"lowest": 152, "middle": 272, "highest": 457}, "gruneisen_parameter_by_third_of_the_modes": {"lowest": 0.6, "middle": 1.0, "highest": 1.2}, "part_of_mean_expansion_by_third_of_the_modes_1e-6_per_K": {"lowest": 2.0, "middle": 3.3, "highest": 3.1}, "thermal_pressure_at_300_K_MPa_per_K": 2.4, "zero_point_swelling_percent_of_volume": 0.75, "volume_at_300_K_Å3_per_atom": 12.96, "density_at_300_K_g_per_cm3": 4.1, "static_bulk_modulus_GPa": 98, "bulk_modulus_at_0_K_GPa": 97, "bulk_modulus_at_300_K_GPa": 96, "heat_capacity_at_constant_pressure_at_300_K_J_per_K_mol_atoms": 20.9, "specific_heat_at_300_K_J_per_g_K": 0.655, "calculated_wavevectors": [{"at": "q = (1/4, 1/4, 1/8)", "percent_of_zone": 50.0, "modes_as_cm-1_and_gruneisen_parameter": [[78, 0.3], [102, 0.4], [128, -0.1], [141, 0.2], [159, 1.4], [171, -0.11], [172, 0.82], [190, 0.9], [216, 0.63], [237, 0.76], [250, 0.99], [251, 1.1], [269, 0.94], [283, 0.79], [299, 0.96], [304, 1.06], [327, 1.02], [334, 1.41], [421, 1.93], [441, 0.76], [478, 0.77], [511, 1.93], [598, 1.17], [625, 1.21]]}, {"at": "q = (1/4, 1/4, 3/8)", "percent_of_zone": 50.0, "modes_as_cm-1_and_gruneisen_parameter": [[105, 0.6], [115, -0.1], [141, 0.7], [144, 0.2], [181, 1.13], [182, 1.55], [208, 0.69], [211, 0.48], [223, 1.22], [257, 0.98], [270, 1.13], [274, 1.28], [279, 1.41], [299, 1.32], [312, 1.1], [335, 0.72], [340, 1.42], [346, 0.92], [410, 1.85], [414, 0.56], [434, 0.68], [498, 1.95], [537, 1.38], [593, 1.26]]}]}, "measured": ["Measured on CaFeO2 (P4/mmm): volume 12.69 Å³/atom (diffraction)."], "ground_state": {"method": "r²SCAN+U", "program": "dft", "energy_above_hull_meV_per_atom": 35, "magnetic_order": "antiferromagnetic"}, "notes_on_the_results": {"notes": ["As a check, a set that samples the zone more coarsely (one special wavevector, in a supercell of 32 atoms) gives a mean coefficient of 9.0 × 10⁻⁶/K and a mean Grüneisen parameter of 0.98, both at 300 K. Along an axis the two sets' coefficients differ by up to 1.3 × 10⁻⁶/K. Both sets were chosen by the learned potential PET-OMat, which gives 14.4 × 10⁻⁶/K for the mean coefficient at 300 K, on a structure that the potential relaxed and DFT didn't.", "In the coarser set of wavevectors, the Grüneisen parameters of the groups of modes differ by up to 0.19, and their mean frequencies by up to 4%.", "Modes with a negative Grüneisen parameter cancel under 1% of what the rest adds to the mean coefficient. In the coarser set that share is 0%.", "In DFT the crystal has no imaginary mode at the wavevectors that were calculated for these numbers, near the volume that zero-point motion gives it. It is stable throughout the zone in the learned potential PET-OMat, on a structure that the potential relaxed and DFT didn't.", "A separate calculation of its harmonic spectrum, by frozen waves, found no imaginary mode at its own wavevectors.", "The remaining notes are on the crystal's structure and ground state.", "The lowest calculated mixture of competing phases rests on the fitted energy of Fe, with which that metal's compounds are usually off by 0.1 eV for each of its atoms, and seldom by over 0.3. Alloys and other metal-rich compounds of Fe are left out in r²SCAN+U, and one of them might lower the mixture."]}, "run_times": {"this_property": ["The learned potential PET-OMat, relaxation, and quasi-harmonic phonons in supercells (8-atom unit cell): 42 s on 4 vCPUs (Intel Xeon).", "r²SCAN+U single point, 16 runs (16 atoms, 108 k-points, spin-polarised): 26 to 42 s each on 4 vCPUs (Intel Xeon), summing to 8.3 min.", "r²SCAN+U single point, 136 runs (spin-polarised): from 34 s (32 atoms, 54 k-points) to 7.2 min (64 atoms, 32 k-points) on 16 vCPUs, summing to 5.5 h.", "Together these used 88 vCPU-hours."]}}